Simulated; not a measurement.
{"material": "amorphous SiO₂/largely crystalline HfO₂ with an oxide layer of 75% Na and 25% Dy", "family": "dipole layers between amorphous silica and largely crystalline hafnia", "design": {"dopant": "Na", "codopant": "Dy", "share": 25}, "added_cations_1e14_per_cm2": {"Dy": 1.81, "Na": 5.44}, "method": "Learned potentials made this structure. NEP89 quenched the two films, and PET-MAD relaxed them, and then, with every mass set to 25 u, melted the middle of the stack at 5000 K, held it at 3200 K for 4.5 ps, cooled it to 1400 K in 9 ps and then to 100 K, and relaxed it. r²SCAN in our DFT code at 500 eV (PAW, Γ point, dipole correction) then relaxed it for up to 12 steps, towards 0.12 eV/Å. Atoms tagged 0 stayed where the potentials put them, and those tagged 2 moved as one body. The undoped stacks' and crystalline oxides' values were calculated beforehand in our DFT code, with the same PAW files. A threshold shift is the vacuum step of a blank, which is the same stack with a layer of HfO₂, less this stack's. The learned potential is poor for open 4f shells, so it melted Y in place of Dy, and only the DFT relaxation tells the two apart. There Dy is trivalent, with its 4f electrons held in the core, so their levels are left out of the gap.", "check_against_measurements": "This method missed its check: for six elements, differences between mean shifts were 0.32 V off, where 0.25 was allowed and predicting no change gives 0.44. That supports a large change's direction, and not its size. The other quantities are unchecked. Measured with Dy alone, in other stacks: about −0.25 V from a 1 nm cap, of which an unknown share reached the interface (Van Elshocht et al., Journal of Vacuum Science and Technology B 27, 209, 2009). No measured shift was compared for Na.", "limits": "There is no silicon channel, gate metal or fixed charge, and the layer was put at the interface by hand. The potentials have no explicit long-range electrostatics. PET-MAD's energies favour large dipoles more than r²SCAN's do, so it probably exaggerates differences between layers. The slab's free faces can set its gap. The melt's height is fixed by an assumed volume for each oxide, which the added thickness mostly repeats.", "note": "This is one small glass. Its step scatters from glass to glass by 0.6 to 1.2 V, depending on the layer, so only the mean of many is a prediction. A state's shares are as our DFT code divides it among the atoms, and another division would give other shares.", "caution": "Some of these results are doubtful; see the notes after them.", "zero_of_the_shifts": "The blank only adds HfO₂ to HfO₂, which should shift nothing, yet its vacuum step lies 0.26 ± 0.05 V from that of the stack with no layer, for an unknown cause. So the zero of these shifts is unsure by about that much, and those from the blank were mostly more negative than the measured ones.", "threshold_shift_of_all_cells_V": {"mean": -1.34, "standard_error": 0.082, "cells": 127, "mean_from_the_stack_with_no_layer": -1.087}, "r2SCAN": {"vacuum_step_hafnia_less_silica_eV": -0.333, "slab_gap_eV": 3.645, "highest_filled_state_shares": {"Si": 0.06, "O": 0.94, "Hf": 0.0, "Na": 0.01, "Dy": 0.0}, "lowest_empty_state_shares": {"Si": 0.28, "O": 0.6, "Hf": 0.03, "Na": 0.08, "Dy": 0.01}, "threshold_shift_V": -1.52, "largest_force_left_eV_per_angstrom": 0.102, "dopants": {"Dy": {"effective_coordination_number": 5.1, "oxygen_bond_angstrom": 2.263, "share_of_its_oxygens_on_Si": 0.4, "share_of_its_oxygens_on_Hf": 0.7}, "Na": {"effective_coordination_number": 4.5, "oxygen_bond_angstrom": 2.392, "share_of_its_oxygens_on_Si": 0.71, "share_of_its_oxygens_on_Hf": 0.42}}, "Si_O_Si_bridges": 43, "oxygens_on_one_Si": 10, "O_O_bonds": 0}, "structure_from_the_learned_potentials": {"cell_angstrom": [10.5, 10.5, 28.0], "elements": "Si Si Si O O O O O Si O O O O O O O O O Si O Si O O O Si O O O O O Si O Si O O Si Si O Si Si Si O O O Si O O O Si O O Si O Si Si O O O O O O O O Si O O O Si Si O Si Si Hf O O Hf Hf O Hf O O O O O O Hf O Hf O Hf Hf O O Hf Hf O O O O Hf O O Hf O O O O Hf Hf Hf O Hf O O O O O Hf O O O O O Hf O Hf Hf O Hf O O O Hf O Hf O O O O O Hf O O O Na O Na Na Na O Dy O Na Dy O Na O O", "tags": "10100011001001011011010010101011010110001111011001101101000110010101100012212221222112122222121212221112112111221111212111212122111122222121112111111111111111", "positions_angstrom": [[4.329, 8.966, 12.578], [5.356, 6.507, 5.718], [5.302, 2.326, 8.96], [4.18, 5.397, 5.557], [1.628, 4.806, 5.486], [1.114, 8.47, 7.652], [5.503, 3.939, 9.464], [3.308, 4.645, 13.852], [8.049, 5.33, 5.93], [6.78, 2.412, 8.383], [9.672, 2.286, 12.188], [6.089, 2.103, 5.866], [2.906, 4.525, 7.781], [1.762, 2.722, 12.922], [0.042, 10.028, 5.854], [6.356, 5.663, 11.123], [4.721, 7.394, 12.202], [6.75, 5.894, 5.125], [2.724, 5.664, 9.073], [5.303, 9.956, 11.683], [1.043, 8.726, 6.06], [5.464, 7.763, 9.712], [2.514, 9.02, 5.501], [9.442, 9.755, 8.186], [0.07, 2.245, 9.163], [4.476, 9.098, 7.404], [2.793, 9.053, 11.977], [7.927, 3.803, 6.438], [0.85, 0.259, 12.382], [8.487, 1.21, 6.635], [6.964, 4.541, 10.091], [1.186, 1.991, 10.416], [0.017, 8.71, 8.81], [9.536, 8.058, 14.984], [3.513, 2.834, 5.844], [0.776, 1.83, 11.989], [8.512, 1.987, 11.037], [0.571, 7.324, 5.4], [4.574, 1.642, 6.217], [4.758, 7.742, 8.238], [2.138, 3.596, 14.369], [9.252, 1.393, 9.763], [5.033, 1.6, 10.367], [5.574, 2.038, 12.888], [0.358, 5.767, 5.839], [10.179, 3.736, 9.118], [0.731, 9.229, 10.192], [5.62, 6.753, 7.301], [9.351, 6.058, 8.364], [1.434, 5.746, 9.96], [8.233, 5.314, 9.438], [4.083, 9.208, 5.823], [3.858, 5.624, 10.397], [9.592, 7.608, 13.393], [9.804, 0.37, 7.057], [9.651, 7.401, 9.223], [4.896, 7.964, 5.099], [0.142, 5.61, 7.459], [4.504, 1.344, 7.822], [7.637, 3.35, 10.982], [0.456, 8.142, 12.606], [0.369, 1.413, 7.762], [4.37, 0.25, 5.4], [5.074, 6.6, 10.836], [9.456, 5.36, 5.103], [0.741, 6.578, 17.045], [3.315, 7.041, 8.405], [1.198, 9.31, 11.753], [5.812, 1.0, 11.69], [8.207, 6.273, 7.25], [3.06, 4.377, 6.158], [7.349, 2.369, 6.847], [9.551, 7.619, 16.973], [9.756, 5.142, 22.845], [6.259, 7.948, 22.9], [6.193, 2.049, 17.494], [1.009, 9.1, 22.469], [9.758, 10.391, 22.846], [8.006, 3.849, 22.474], [7.91, 0.868, 17.205], [1.008, 7.63, 21.079], [1.006, 5.105, 20.887], [2.756, 5.142, 22.84], [9.484, 1.105, 19.25], [7.441, 4.514, 14.13], [2.758, 1.266, 21.37], [9.726, 5.991, 13.346], [8.009, 9.098, 22.474], [6.254, 2.699, 22.901], [6.256, 1.262, 21.376], [1.007, 3.85, 22.469], [8.005, 2.378, 21.087], [7.593, 3.331, 18.138], [2.758, 6.516, 21.371], [8.178, 5.089, 18.732], [4.516, 10.355, 20.888], [6.223, 0.956, 19.238], [2.758, 7.952, 22.896], [4.513, 5.106, 20.889], [4.508, 3.849, 22.471], [2.387, 4.031, 18.171], [0.733, 4.241, 14.838], [5.804, 7.502, 17.423], [8.008, 7.629, 21.085], [5.867, 2.924, 15.636], [6.302, 8.92, 19.005], [8.007, 5.102, 20.89], [9.261, 4.807, 15.006], [8.022, 10.026, 18.72], [9.555, 2.199, 17.582], [4.51, 7.63, 21.082], [9.755, 1.263, 21.373], [6.297, 6.065, 19.019], [8.53, 5.767, 16.722], [4.71, 5.687, 17.006], [9.722, 9.061, 18.272], [8.007, 10.353, 20.891], [2.814, 2.165, 17.496], [6.257, 5.14, 22.848], [8.911, 2.86, 15.543], [5.997, 7.116, 15.383], [10.029, 4.006, 18.373], [1.006, 10.355, 20.887], [7.244, 2.398, 14.358], [9.76, 7.951, 22.897], [4.593, 10.126, 18.79], [4.511, 9.1, 22.471], [1.005, 2.378, 21.079], [0.995, 5.465, 18.636], [2.926, 0.908, 19.157], [4.691, 3.12, 18.301], [9.665, 6.434, 19.206], [6.259, 6.513, 21.374], [4.508, 2.38, 21.081], [9.757, 6.514, 21.372], [6.258, 10.39, 22.849], [2.759, 10.392, 22.839], [0.91, 1.597, 17.256], [2.755, 2.702, 22.895], [4.178, 8.558, 17.657], [4.222, 4.975, 18.758], [2.762, 6.316, 19.286], [9.758, 2.701, 22.898], [7.578, 8.521, 16.892], [3.902, 3.485, 11.777], [8.238, 8.242, 12.796], [0.987, 10.241, 18.723], [4.382, 0.906, 14.797], [10.085, 4.959, 11.034], [2.838, 2.6, 15.45], [7.089, 8.872, 14.641], [4.53, 0.823, 17.09], [2.167, 6.282, 12.229], [5.303, 5.133, 14.985], [7.209, 0.49, 14.505], [7.562, 8.898, 10.756], [7.433, 0.831, 11.447], [4.686, 9.284, 14.07]]}, "structure_after_r2SCAN": {"cell_angstrom": [10.5, 10.5, 28.0], "elements": "Si Si Si O O O O O Si O O O O O O O O O Si O Si O O O Si O O O O O Si O Si O O Si Si O Si Si Si O O O Si O O O Si O O Si O Si Si O O O O O O O O Si O O O Si Si O Si Si Hf O O Hf Hf O Hf O O O O O O Hf O Hf O Hf Hf O O Hf Hf O O O O Hf O O Hf O O O O Hf Hf Hf O Hf O O O O O Hf O O O O O Hf O Hf Hf O Hf O O O Hf O Hf O O O O O Hf O O O Na O Na Na Na O Dy O Na Dy O Na O O", "tags": "10100011001001011011010010101011010110001111011001101101000110010101100012212221222112122222121212221112112111221111212111212122111122222121112111111111111111", "positions_angstrom": [[4.126, 8.911, 12.468], [5.356, 6.507, 5.718], [5.27, 2.406, 8.9], [4.18, 5.397, 5.557], [1.628, 4.806, 5.486], [1.114, 8.47, 7.652], [5.519, 4.035, 9.299], [3.024, 4.447, 13.67], [8.049, 5.33, 5.93], [6.78, 2.412, 8.383], [9.466, 2.012, 12.076], [6.089, 2.103, 5.866], [2.906, 4.525, 7.781], [1.593, 2.516, 12.721], [0.042, 10.028, 5.854], [6.373, 5.667, 11.067], [4.68, 7.387, 12.136], [6.75, 5.894, 5.125], [2.72, 5.668, 9.073], [4.883, 9.985, 11.475], [1.043, 8.726, 6.06], [5.476, 7.754, 9.693], [2.514, 9.02, 5.501], [9.442, 9.755, 8.186], [0.022, 2.178, 9.169], [4.476, 9.098, 7.404], [2.546, 8.754, 12.05], [7.927, 3.803, 6.438], [0.676, 0.049, 12.479], [8.487, 1.21, 6.635], [6.961, 4.54, 10.039], [1.027, 1.62, 10.375], [0.017, 8.71, 8.81], [9.035, 7.826, 14.89], [3.513, 2.834, 5.844], [0.561, 1.566, 11.927], [8.31, 1.892, 10.902], [0.571, 7.324, 5.4], [4.574, 1.642, 6.217], [4.758, 7.742, 8.238], [1.834, 3.406, 14.14], [9.07, 1.447, 9.58], [4.831, 1.754, 10.293], [5.34, 1.941, 12.776], [0.358, 5.767, 5.839], [10.362, 3.709, 9.228], [0.652, 9.176, 10.223], [5.62, 6.753, 7.301], [9.351, 6.058, 8.364], [1.432, 5.791, 9.961], [8.293, 5.238, 9.412], [4.083, 9.208, 5.823], [3.863, 5.59, 10.369], [9.212, 7.422, 13.294], [9.804, 0.37, 7.057], [9.624, 7.41, 9.195], [4.896, 7.964, 5.099], [0.142, 5.61, 7.459], [4.504, 1.344, 7.822], [7.529, 3.307, 10.934], [0.125, 7.964, 12.574], [0.369, 1.413, 7.762], [4.37, 0.25, 5.4], [5.076, 6.576, 10.801], [9.456, 5.36, 5.103], [-0.313, 5.739, 16.503], [3.315, 7.041, 8.405], [0.976, 9.113, 11.814], [5.566, 0.96, 11.539], [8.207, 6.273, 7.25], [3.06, 4.377, 6.158], [7.349, 2.369, 6.847], [8.767, 7.232, 16.84], [9.006, 4.713, 22.528], [5.51, 7.52, 22.584], [5.484, 1.714, 17.258], [0.26, 8.671, 22.153], [9.008, 9.963, 22.53], [7.257, 3.42, 22.158], [7.214, 0.541, 16.848], [0.258, 7.201, 20.762], [0.256, 4.677, 20.57], [2.007, 4.713, 22.524], [8.764, 0.672, 18.953], [7.16, 4.233, 13.985], [2.008, 0.838, 21.054], [9.349, 5.815, 13.248], [7.26, 8.67, 22.157], [5.505, 2.27, 22.585], [5.507, 0.834, 21.059], [0.257, 3.421, 22.152], [7.256, 1.95, 20.771], [6.904, 2.937, 17.92], [2.009, 6.087, 21.054], [7.405, 4.715, 18.453], [3.766, 9.926, 20.572], [5.516, 0.541, 18.932], [2.009, 7.523, 22.58], [3.763, 4.678, 20.572], [3.758, 3.421, 22.155], [1.677, 3.664, 17.856], [0.388, 4.004, 14.466], [5.136, 7.165, 17.082], [7.259, 7.2, 20.768], [5.449, 2.584, 15.416], [5.587, 8.537, 18.672], [7.257, 4.674, 20.574], [9.023, 4.638, 14.933], [7.313, 9.67, 18.413], [8.886, 1.842, 17.349], [3.76, 7.202, 20.766], [9.006, 0.835, 21.057], [5.535, 5.706, 18.777], [7.591, 5.489, 16.549], [4.152, 5.324, 16.678], [9.038, 8.655, 18.118], [7.257, 9.925, 20.575], [2.147, 1.799, 17.224], [5.507, 4.711, 22.531], [8.606, 2.681, 15.434], [5.447, 6.915, 15.07], [9.291, 3.585, 18.262], [0.256, 9.926, 20.57], [6.979, 2.167, 14.261], [9.011, 7.523, 22.58], [3.873, 9.731, 18.468], [3.762, 8.671, 22.155], [0.256, 1.95, 20.763], [0.249, 5.001, 18.335], [2.217, 0.502, 18.846], [3.985, 2.79, 18.05], [8.956, 6.073, 18.86], [5.509, 6.085, 21.058], [3.758, 1.952, 20.765], [9.007, 6.086, 21.056], [5.508, 9.961, 22.533], [2.009, 9.964, 22.523], [0.246, 1.265, 16.98], [2.006, 2.273, 22.578], [3.477, 8.173, 17.3], [3.52, 4.661, 18.425], [1.987, 5.944, 18.931], [9.008, 2.273, 22.582], [6.967, 8.252, 16.659], [3.579, 3.35, 11.605], [7.911, 8.074, 12.621], [0.271, 9.906, 18.41], [3.906, 0.879, 14.502], [10.08, 4.901, 11.097], [2.394, 2.382, 15.257], [6.718, 8.745, 14.43], [3.854, 0.473, 16.796], [2.144, 6.244, 12.248], [5.038, 4.855, 14.725], [7.19, 0.279, 13.957], [7.538, 8.886, 10.579], [7.151, 0.754, 11.13], [4.516, 9.316, 13.931]]}, "notes_on_the_results": {"known_limit": "Where our DFT code holds a lanthanide's 4f shell in the core, it uses pslibrary's PAW files with an added f projector. That projector was set by agreement with VASP, so a repeat in VASP isn't wholly independent. "}, "run_times": ["melt and quench of 2 cells with the learned potential PET-MAD, 64 runs (158 atoms): 2,603 to 5,170 s each on 4 vCPUs (AMD EPYC, Intel Xeon).", "r²SCAN relaxation in our DFT code, 127 runs (158 atoms): 119 to 779 s each on 16 vCPUs (AMD EPYC, Intel Xeon).", "HSE06 single point in our DFT code, 4 runs (158 atoms): 431 to 1,361 s each on 16 vCPUs (AMD EPYC, Intel Xeon)."]}